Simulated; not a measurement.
{"formula": "CuP2O6", "space_group": "C2/c", "property": "altermagnetism and spin splitting", "method": {"name": "r²SCAN+U (U = 3 eV on Cu)", "program": "dft", "known_error": "Its classing of a given order agreed with a second analysis for all 137 antiferromagnets in our tests, so it is as sure as the calculated order and structure."}, "notes": ["The remaining notes are on the crystal's structure and ground state.", "A crystal with this formula and space group has been made, but this one began from another, predicted structure, and needn't have the same arrangement of atoms.", "In our tests on ten oxides and oxychlorides of divalent Cu, the gap in r²SCAN with a U missed measured ones by 0.4 eV on average, and was from 1.0 too narrow to 0.4 too wide.", "r²SCAN+U can choose the wrong magnetic order, or give one to a crystal that really has none."], "structure": {"cell": {"a": 9.913, "b": 8.856, "c": 4.957, "beta": 110.64}, "sites": [["Cu", "4e", 0, 0.1107, 0.25], ["P", "8f", 0.2143, 0.407, 0.2423], ["O", "8f", 0.1231, 0.08, 0.6462], ["O", "8f", 0.1483, 0.2556, 0.1827], ["O", "8f", 0.1527, 0.4928, 0.4584]], "relaxed_in": "r²SCAN+U (U = 3 eV on Cu)", "starting_structure": "a calculated one from the Materials Project"}, "values": {"is_altermagnet": false, "largest_spin_moment_within_a_sphere_μB": 0.8}, "ground_state": {"method": "r²SCAN+U", "program": "dft", "energy_above_hull_meV_per_atom": 10, "magnetic_order": "antiferromagnetic"}, "notes_on_the_results": {"notes": ["In the calculated order, spins are opposed in all of the Cu–Cu pairs at 3.16 Å. The real crystal's pattern can be another.", "It isn't an altermagnet, since an inversion takes one spin's atoms to the other's, which makes the two spins' bands the same at every k-point. None of the orders that were searched is one.", "The remaining notes are on the crystal's structure and ground state.", "The crystal lies 10 meV per atom above another structure of this formula, a measured one (COD 1007060) in space group C2/c too but with its atoms arranged differently."]}}